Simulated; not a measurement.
{"formula": "Ca6Te5", "space_group": "C2/m", "property": "lattice thermal conductivity", "of": {"temperature_K": 600}, "method": {"name": "the phonons' Boltzmann equation with three-phonon, four-phonon and isotope scattering, and wave-like tunnelling between branches, on forces from r²SCAN+rVV10", "program": "The DFT code, phono3py 4.13 and FourPhonon 1.3, with our own scripts for the force constants", "known_error": "In our test of r²SCAN near 300 K on 44 crystals that are bonded in three dimensions, it lay typically 13% above single crystals' measured values and 50% above polycrystals', and one in ten was off by a factor of 2."}, "notes": ["The conductivity is a mean over directions, for the perfect lattice as it is at 0 K, whether or not that survives to this temperature.", "The force constants were fitted to the forces in 128 randomly displaced supercells, with Born charges found by perturbation theory with r²SCAN.", "The strongest bonds set the cubic forces' share, which says little of a loosely held atom.", "The carriers' medians are weighted by the heat that each mode carries, and that of the free path needn't be the product of the other two. These medians follow whichever modes still carry the heat, so more scattering can raise them.", "Branches are counted from the lowest at each wavevector.", "The phonons' mesh has 810 wavevectors, and a listed mode's share of the heat is that of all its equivalent wavevectors together. The modes nearest Γ also stand for the longer waves that the mesh misses, so their shares, and those of the lowest frequencies, depend on the mesh. The four-phonon rates are sampled at random, so the lifetime and share of a mode that is scattered mostly that way can be far off.", "Tunnelling between branches is in the conductivity, and is left out of the shares of the heat and of the medians.", "This cell is nearly made up of copies of a smaller one, whose branches it folds together, so tunnelling's share isn't settled. In our test, on structures that a learned potential relaxed and with its forces, practically pure MgO, Si and AlN in cells of 16 to 64 atoms got 11 to 25% less conductivity than in their own cells, and up to 22% of it counted as tunnelling, against under 1%.", "An element's sites are numbered in the order in which the structure lists them.", "Wavevectors q are in the reciprocal axes of the conventional cell. After ≡ comes the shortest equivalent one.", "The values leave out spin–orbit coupling."], "caution": "The crystal's structure or ground state is in some doubt; see the notes after the results.", "values": {"conductivity_W_per_m_K": 2.2, "conductivity_by_axis_W_per_m_K": {"a": 2.3, "b": 2.1, "c": 2.4}, "principal_conductivities_W_per_m_K": [2.1, 2.1, 2.5], "isotopically_pure_conductivity_W_per_m_K": 2.2, "conductivity_in_100_nm_grains_W_per_m_K": 1.6, "conductivity_by_axis_within_one_100_nm_grain_W_per_m_K": {"a": 1.7, "b": 1.5, "c": 1.7}, "frequency_below_which_heat_is_carried_in_100_nm_grains_cm-1": {"50%": 51, "90%": 90}, "percent_of_heat_by_the_lowest_three_branches_in_100_nm_grains": 61, "lattice_thermal_diffusivity_mm2_per_s": 1.8, "isochoric_heat_capacity_MJ_per_m3_K": 1.22, "heat_carriers": {"median_free_path_nm": 24, "median_speed_km_per_s": 2.0, "median_lifetime_ps": 10, "percent_of_heat_capacity_that_carries_half_the_heat": 1.5}, "frequency_below_which_heat_is_carried_cm-1": {"50%": 41, "90%": 83}, "percent_of_heat_by_frequency_cm-1": {"0 to 20": 21, "20 to 30": 13, "30 to 40": 14, "40 to 50": 15, "50 to 60": 9, "60 to 70": 9, "70 to 80": 7, "80 to 90": 5, "90 to 100": 3, "over 100": 4}, "percent_of_heat_by_branch": {"1": 34, "2": 16, "3": 21, "4": 3, "5": 4, "6": 4, "7 to 33": 18}, "modes_that_carry_the_most_heat": [{"branch": 1, "at": "q = (0, 1/5, 0)", "equivalent_wavevectors": 2, "frequency_cm-1": 11, "speed_km_per_s": 2.1, "lifetime_ps": 260, "percent_of_heat": 3.1}, {"branch": 3, "at": "q = (0, 0, 1/9)", "equivalent_wavevectors": 2, "frequency_cm-1": 20, "speed_km_per_s": 3.9, "lifetime_ps": 78, "percent_of_heat": 2.9}, {"branch": 3, "at": "q = (1/9, 0, 0)", "equivalent_wavevectors": 2, "frequency_cm-1": 20, "speed_km_per_s": 3.8, "lifetime_ps": 76, "percent_of_heat": 2.8}, {"branch": 1, "at": "q = (0, 1/5, 1/9)", "equivalent_wavevectors": 4, "frequency_cm-1": 15, "speed_km_per_s": 2.1, "lifetime_ps": 120, "percent_of_heat": 2.3}, {"branch": 1, "at": "q = (1/9, 1/5, 0)", "equivalent_wavevectors": 4, "frequency_cm-1": 15, "speed_km_per_s": 2.1, "lifetime_ps": 120, "percent_of_heat": 2.2}, {"branch": 2, "at": "q = (1/9, 0, −1/9)", "equivalent_wavevectors": 2, "frequency_cm-1": 13, "speed_km_per_s": 2.1, "lifetime_ps": 200, "percent_of_heat": 2.2}, {"branch": 1, "at": "q = (1/9, 0, −1/9)", "equivalent_wavevectors": 2, "frequency_cm-1": 13, "speed_km_per_s": 2.1, "lifetime_ps": 200, "percent_of_heat": 2.2}, {"branch": 1, "at": "q = (1/9, 1/5, 1/9)", "equivalent_wavevectors": 4, "frequency_cm-1": 20, "speed_km_per_s": 2.0, "lifetime_ps": 88, "percent_of_heat": 1.2}], "heat_capacity_weighted_anharmonic_linewidth_percent_of_frequency": 3.8, "that_linewidth_without_four_phonon_scattering_percent": 1.6, "cubic_forces_at_classical_thermal_displacements_percent_of_harmonic": 30, "four_phonon_percent_of_heat_carrying_phonons_scattering": 15, "tunnelling_percent_of_conductivity": null}, "structure": {"cell": {"a": 7.691, "b": 13.314, "c": 7.692, "beta": 109.52}, "sites": [["Ca", "4i", 0.2582, 0, 0.7465], ["Ca", "8j", 0.2432, 0.3382, 0.7445], ["Te", "2a", 0, 0, 0], ["Te", "4g", 0, 0.331, 0], ["Te", "4h", 0, 0.1664, 0.5]], "relaxed_in": "r²SCAN+rVV10", "starting_structure": "a calculated one from the Alexandria database"}, "ground_state": {"method": "r²SCAN+rVV10", "program": "dft", "energy_above_hull_meV_per_atom": 68, "magnetic_order": "none"}, "notes_on_the_results": {"notes": ["The direction of the lowest principal value lies 30° from the normal to b and c.", "The conductivity would be 19% higher without four-phonon scattering, and unchanged in the relaxation-time approximation.", "Our own correction for the longest sound waves, which phono3py's mesh samples poorly, gives 10% of the conductivity.", "The grains' walls are taken to scatter every phonon. The conductivity in grains includes 0.21 W/(m K) of tunnelling, which was calculated again with the walls' scattering added to the modes' widths. The values by axis within one grain include tunnelling.", "Tunnelling isn't calculated again for the mean values without four-phonon scattering and with one isotope of each element, but is held at 0.21 W/(m K).", "By the fitted force constants, the lowest optical mode at Γ is 70 cm⁻¹, with 68% of its kinetic energy on Te (65% on Te2) and 32% on Ca (27% on Ca2); and the lowest mode of the waves that double the cell, at the zone-boundary point q = (1, 0, 0) ≡ (0, 1, 0), is 45 cm⁻¹, with 79% of its kinetic energy on Te (40% on Te3 and 39% on Te2) and 21% on Ca (21% on Ca2). A mode can be low because its atoms are heavy, so these shares needn't show which atom is held most loosely.", "A separate calculation of its harmonic spectrum, by frozen waves, found no imaginary mode at its own wavevectors.", "The remaining notes are on the crystal's structure and ground state.", "In r²SCAN+rVV10, a gap as narrow as this crystal's is often half the real one, or less."]}, "run_times": {"this_property": ["Drawing of randomly displaced supercells: 2 s on 4 vCPUs (AMD EPYC).", "r²SCAN+rVV10 single point, 132 runs: from 11 s (33 atoms, 16 k-points) to 1.8 min (55 atoms, 24 k-points) on 16 vCPUs, summing to 94 min.", "r²SCAN DFPT permittivity and Born charges with their ground state (11 atoms, 96 k-points, further k-points of its own for the field's response): 1.9 min on 16 vCPUs (Intel Xeon).", "phono3py and FourPhonon, phonon Boltzmann transport with three-phonon scattering and randomly sampled four-phonon processes, after a fit of force constants to given forces (11 atoms, 810 three-phonon q-points): 5.5 min on 16 vCPUs (Intel Xeon).", "Together these used 27 vCPU-hours."]}}